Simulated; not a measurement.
{"formula": "Sn4TeS3", "space_group": "Pmn2_1", "property": "orbital make-up of the electronic states", "method": {"name": "r²SCAN+rVV10, with Löwdin's projections of the states", "program": "our DFT code", "known_error": "In our tests on 61 crystals, our DFT code and VASP agreed within 0.05 eV on a centre and 1 point on a share nine times in ten, but another choice of orbitals often changes a share by 10 to 60% of itself, and typically moves a centre by 0.1 eV, or by 0.3 for an early metal's d and 0.7 for a metal's p."}, "notes": ["Our DFT code projects the states on free atoms' orbitals, made orthogonal by Löwdin's method, and our own script averages over energy, so counts and shares are approximate.", "A shell's centre is the mean energy of the middle 80% of its filled states, over all its element's atoms, and its marks are the means around their 10% and 90% points. Its count includes its share of the bonds, so a formally empty shell has one too.", "Energies are from the valence-band top, and states are counted down to −17 eV. A shell may have gaps between its marks, so its centre is a mean and needn't be a level. Weight in a distant band can pull a mark far out, and the centre too.", "The shares of the highest filled and the lowest empty state are means over any states that are degenerate with them. Those within 0.3 eV can differ, since a flatter band nearby can outweigh that state.", "The rest of the states lies in shells that aren't named, such as most elements' outer s, or in no orbital, as between the atoms.", "These states are calculated without spin–orbit coupling, which would split Sn 5p and Te 5p.", "The remaining notes are on the crystal's structure and ground state.", "Without spin–orbit coupling, a narrow gap in r²SCAN+rVV10 of a compound of Sb, Te, Hg or Tl can be too wide as well as too narrow.", "With spin–orbit coupling a gap in r²SCAN+rVV10 is usually too narrow, so it needn't be nearer the real one than the gap without."], "caution": "The crystal's structure or ground state is in some doubt; see the notes after the results.", "values": {"filled_shells": {"Sn 5s": {"electrons_per_atom": 1.9, "centre_eV": -6.11, "lower_mark_eV": -9.5, "upper_mark_eV": -1.2}, "Sn 5p": {"electrons_per_atom": 1.8, "centre_eV": null, "lower_mark_eV": null, "upper_mark_eV": -1.3}, "Te 5s": {"electrons_per_atom": 1.8, "centre_eV": -11.56, "lower_mark_eV": -11.9, "upper_mark_eV": -6.8}, "Te 5p": {"electrons_per_atom": 4.3, "centre_eV": -3.13, "lower_mark_eV": -6.8, "upper_mark_eV": -0.7}, "S 3p": {"electrons_per_atom": 4.6, "centre_eV": -3.57, "lower_mark_eV": -6.9, "upper_mark_eV": -1.5}}, "shares_within_0.3_eV_of_the_valence_band_top_percent": {"Te 5p": 36, "Sn 5s": 26, "Sn 5p": 18, "S 3p": 16, "Te 5s": 1, "the rest": 3}, "shares_within_0.3_eV_of_the_conduction_band_bottom_percent": {"Sn 5p": 70, "S 3p": 7, "Sn 5s": 4, "Te 5p": 3, "Te 5s": 1, "the rest": 15}, "shares_of_the_highest_filled_state_percent": {"Te 5p": 37, "Sn 5s": 25, "Sn 5p": 22, "S 3p": 11, "Te 5s": 1, "the rest": 5}, "shares_of_the_lowest_empty_state_percent": {"Sn 5p": 72, "Te 5p": 5, "S 3p": 4, "Sn 5s": 4, "Te 5s": 1, "the rest": 15}}, "structure": {"cell": {"a": 11.802, "b": 6.223, "c": 6.097}, "sites": [["Sn", "2a", 0, 0.2519, 0], ["Sn", "2a", 0, 0.6957, 0.4623], ["Sn", "4b", 0.236, 0.7351, 0.9475], ["Te", "2a", 0, 0.2023, 0.5082], ["S", "2a", 0, 0.6689, 0.0235], ["S", "4b", 0.2525, 0.3225, 0.013]], "relaxed_in": "r²SCAN+rVV10", "starting_structure": "a calculated one from the Alexandria database"}, "ground_state": {"method": "r²SCAN+rVV10", "program": "our DFT code", "energy_above_hull_meV_per_atom": 88, "magnetic_order": "none"}, "notes_on_the_results": {"notes": ["Part of Sn 5p lies far down, among the s bands, which pull its lower mark down to −12.5 eV, and can pull its centre too, which comes out at −4.38 eV, so neither is given as a value.", "The remaining notes are on the crystal's structure and ground state.", "The crystal's relaxation moved far from the starting structure."]}, "run_times": {"this_property": ["Our DFT code, r²SCAN+rVV10 single point with density of states (16 atoms, 75 k-points, 405-point k-mesh for the density of states): 69 s on 16 vCPUs (AMD EPYC)."]}}